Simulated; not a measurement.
{"formula": "Pd3Cu3B", "space_group": "Fd-3m", "property": "plasma frequency and Fermi velocity", "method": {"name": "r²SCAN", "program": "The DFT code and BoltzTraP2 26.3.1", "known_error": "In our tests on 28 metals, its plasma frequencies missed the measured ones by 13% in the median and were mostly too high, most of all in the magnets Fe and FeSn, at 1.7 and 2.6 times the measured."}, "notes": ["BoltzTraP2 interpolated the bands from 165 irreducible k-points. The sums over the Fermi surface are at 300 K, without spin–orbit coupling. The plasma frequency is Drude's, unscreened. All electrons are taken to have one mean free path λ, which isn't calculated. Correlations that make electrons heavier are left out."], "values": {"plasma_frequency_eV": 3.84, "rms_fermi_velocity_1e5_m_per_s": 5.41, "resistivity_times_mean_free_path_1e-16_ohm_m2": 18.6}, "structure": {"origin_choice": 2, "cell": {"a": 11.136}, "sites": [["Pd", "48f", 0.4279, 0.125, 0.125], ["Cu", "16c", 0, 0, 0], ["Cu", "32e", 0.2068, 0.2068, 0.2068], ["B", "16d", 0.5, 0.5, 0.5]], "relaxed_in": "r²SCAN", "starting_structure": "a measured one from the Crystallography Open Database"}, "ground_state": {"method": "r²SCAN", "program": "dft", "energy_above_hull_meV_per_atom": 0, "magnetic_order": "none"}, "notes_on_the_results": {"notes": ["On their own k-mesh, these sums have 0.24 states per eV and atom at the Fermi level."]}, "run_times": {"this_property": ["r²SCAN single point with band energies, 7 runs (28 atoms, 5×5×5 k-mesh): from 12 s (bands at 16 k-points) to 1.9 min (bands at 320 k-points) on 16 vCPUs, summing to 7.1 min.", "BoltzTraP2, band interpolation and Boltzmann transport, 4 runs (28 atoms, 6 bands): from 4 s (16 irreducible k-points) to 8 s (165 irreducible k-points) on 4 vCPUs (AMD EPYC), summing to 23 s.", "Together these used 1.9 vCPU-hours."]}}